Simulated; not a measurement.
{"formula": "RbTlSb", "space_group": "C2/m", "property": "optical response and colour of a metal", "method": {"name": "r²SCAN+rVV10", "program": "dft", "known_error": "In our tests on 21 metals, its reflectance near 633 nm missed the measured one by 4 percentage points in the median, but by 19 to 28 in copper, TiN and AuAl₂, and in an earlier test by 38 in VN."}, "notes": ["The spectrum is that of independent particles, without local fields or spin–orbit coupling. The free electrons' damping isn't calculated, but taken as 0.1 eV. The transitions between bands are smeared by 0.1 eV, and their lifetimes, which would smooth peaks and dips, are left out.", "A reflectance is a flat surface's at normal incidence, and the colour is that of its mirror reflection in daylight. They and ε are means over polarisations. The film is free-standing and has that mean ε, and the sunlight is AM1.5G. The sphere is far smaller than the wavelength, and a value for a range is a mean over photon energy."], "values": {"unscreened_plasma_energy_of_free_electrons_eV": null, "polarisation_of_plasmon_and_onset": "none, as they are those of the mean ε", "lowest_plasmon_eV": null, "interband_onset_eV": null, "reflectance_percent": {"450 nm": 44, "550 nm": 40, "633 nm": 40, "650 nm": 39}, "permittivity_at_633_nm": {"ε1": 12, "ε2": 12}, "interband_ε2": {"0.5 eV": 8.8, "0.75 eV": 6.4, "1 eV": 6.3, "1.25 eV": 6.7, "1.5 eV": 6.9, "2 eV": 12, "3 eV": 14, "5 eV": 4.6}, "colour_CIELAB": {"L*": 69, "a*": 2, "b*": -5, "C*": 5}, "sunlight_absorbed_by_an_opaque_piece_percent": 62, "daylight_through_a_10_nm_film_percent": 32, "width_of_hyperbolic_range_eV": 0.0, "absorption_of_a_small_sphere_in_water_um2_per_um3": {"400 to 700 nm": 11, "700 to 1350 nm": 3.8}, "mean_interband_ε2_from_800_to_2500_nm": 6.8}, "structure": {"cell": {"a": 12.744, "b": 5.14, "c": 8.587, "beta": 129.01}, "sites": [["Rb", "4i", 0.0635, 0, 0.3252], ["Tl", "4i", 0.3231, 0, 0.2233], ["Sb", "4i", 0.3521, 0, 0.8784]], "relaxed_in": "r²SCAN+rVV10", "starting_structure": "a calculated one from the Alexandria database"}, "ground_state": {"method": "r²SCAN+rVV10", "program": "dft", "energy_above_hull_meV_per_atom": 20, "magnetic_order": "none"}, "notes_on_the_results": {"notes": ["In this method it is a semimetal, whose few free carriers depend on how the Fermi level is smeared. Their plasma energy comes out about 1.4 eV (1.8 along b, 1.5 at 27° from a and 1.0 at 12° from c), which is too rough to count as a value, and the plasmon gets none either.", "Up to 8 eV, the mean ε₂ of the transitions between bands has a local peak of 16 at 2.7 eV. It is already over 1 at 0.3 eV, the lowest energy that is looked at, so no onset is given.", "At 633 nm, by axis, ε is 8.3 + 12i nearly perpendicular to the ab plane, 11 + 7.8i along b and 16 + 16i at 7° from a. Depending on the polarisation, the reflectance runs from 35 to 46%, a contrast of 11 points.", "The absorption of a small sphere of it in water has no strong, clear peak between 0.5 and 5 eV, but rises to 125 μm² per μm³ by 5 eV. The sphere's plasmon needs ε₁ near −3.5 and a small ε₂.", "From 2.88 eV to 4.11 eV, ε₁ is negative for one polarisation and positive for another, and that is the widest of several such stretches. But to count as hyperbolic it has to be larger in size than ε₂ in both, and no such range is 0.05 eV wide. Within that stretch it comes nearest at 3.44 eV, where ε is −5.0 + 17i at 5° from a and 3.2 + 11i nearly perpendicular to the ab plane."]}, "run_times": {"this_property": ["r²SCAN+rVV10 single point with independent-particle optics (6 atoms, 288 k-points, 144-point k-mesh for the optics, 96 bands, k·p interpolation between the k-points): 32 s on 4 vCPUs (AMD EPYC)."]}}